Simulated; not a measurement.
{"material": "amorphous SiO₂/largely crystalline HfO₂ with an oxide layer of 75% Pr and 25% P", "family": "dipole layers between amorphous silica and largely crystalline hafnia", "design": {"dopant": "Pr", "codopant": "P", "share": 25}, "added_cations_1e14_per_cm2": {"P": 1.81, "Pr": 5.44}, "method": "Learned potentials made this structure. NEP89 quenched the two films, and PET-MAD relaxed them, and then, with every mass set to 25 u, melted the middle of the stack at 5000 K, held it at 3200 K for 4.5 ps, cooled it to 1400 K in 9 ps and then to 100 K, and relaxed it. r²SCAN in our DFT code at 500 eV (PAW, Γ point, dipole correction) then relaxed it for up to 12 steps, towards 0.12 eV/Å. Atoms tagged 0 stayed where the potentials put them, and those tagged 2 moved as one body. The undoped stacks' and crystalline oxides' values were calculated beforehand in our DFT code, with the same PAW files. A threshold shift is the vacuum step of a blank, which is the same stack with a layer of HfO₂, less this stack's. The learned potential is poor for open 4f shells, so it melted La in place of Pr, and only the DFT relaxation tells the two apart. There Pr is trivalent, with its 4f electrons held in the core, so their levels are left out of the gap. In trials with P alone, no chain of bonds joined the silica to the hafnia in 3 of 16 cells. The shift of such a cell is that of two separate faces with the oxide between them, and not of a bonded gate stack.", "check_against_measurements": "This method missed its check: for six elements, differences between mean shifts were 0.32 V off, where 0.25 was allowed and predicting no change gives 0.44. That supports a large change's direction, and not its size. The other quantities are unchecked. No measured shift was compared for P. No measured shift was compared for Pr.", "limits": "There is no silicon channel, gate metal or fixed charge, and the layer was put at the interface by hand. The potentials have no explicit long-range electrostatics. PET-MAD's energies favour large dipoles more than r²SCAN's do, so it probably exaggerates differences between layers. The slab's free faces can set its gap. The melt's height is fixed by an assumed volume for each oxide, which the added thickness mostly repeats.", "note": "This is one small glass. Its step scatters from glass to glass by 0.6 to 1.2 V, depending on the layer, so only the mean of many is a prediction. A state's shares are as our DFT code divides it among the atoms, and another division would give other shares.", "caution": "Some of these results are doubtful; see the notes after them.", "zero_of_the_shifts": "The blank only adds HfO₂ to HfO₂, which should shift nothing, yet its vacuum step lies 0.26 ± 0.05 V from that of the stack with no layer, for an unknown cause. So the zero of these shifts is unsure by about that much, and those from the blank were mostly more negative than the measured ones.", "threshold_shift_of_all_cells_V": {"mean": -0.484, "standard_error": 0.085, "cells": 127, "mean_from_the_stack_with_no_layer": -0.223}, "r2SCAN": {"vacuum_step_hafnia_less_silica_eV": -1.524, "slab_gap_eV": 4.076, "highest_filled_state_shares": {"O": 0.95, "Si": 0.0, "Hf": 0.01, "Pr": 0.04, "P": 0.0}, "lowest_empty_state_shares": {"O": 0.39, "Si": 0.0, "Hf": 0.61, "Pr": 0.0, "P": 0.0}, "threshold_shift_V": 0.64, "largest_force_left_eV_per_angstrom": 0.747, "dopants": {"P": {"effective_coordination_number": 3.94, "oxygen_bond_angstrom": 1.54, "share_of_its_oxygens_on_Si": 0.12, "share_of_its_oxygens_on_Hf": 0.5}, "Pr": {"effective_coordination_number": 5.17, "oxygen_bond_angstrom": 2.39, "share_of_its_oxygens_on_Si": 0.39, "share_of_its_oxygens_on_Hf": 0.54}}, "Si_O_Si_bridges": 45, "oxygens_on_one_Si": 7, "O_O_bonds": 0}, "structure_from_the_learned_potentials": {"cell_angstrom": [10.5, 10.5, 30.0], "elements": "O Si O O O O Si O O O Si O O Si O O Si Si Si O O Si O O O Si Si O Si O O O Si O O Si Si O O Si O Si O Si O O O O Si Si O O Si O O Si O O Si O O O O O O O Si O O O Si O O O Hf O O O O O Hf O O Hf O O Hf O O O Hf O O O Hf O O O Hf O Hf O O O O O O O O O O O Hf O O Hf Hf Hf O O Hf O O Hf Hf Hf Hf Hf Hf Hf O O O Hf Hf Hf O O O O O O Hf O O O Pr Pr O O O O O Pr Pr O Pr Pr O O P O O O P O", "tags": "0100100010110011011101001011001101001001100010000001001000010111011011111122122211121122122121122121112221121222221121222221212221111111211112121111111111111111111111", "positions_angstrom": [[7.891, 5.193, 6.614], [9.32, 1.715, 10.644], [6.822, 0.282, 8.343], [1.609, 0.13, 8.294], [1.979, 1.361, 10.519], [0.536, 1.276, 6.172], [8.693, 3.921, 7.278], [8.406, 7.182, 8.315], [3.007, 9.76, 11.52], [0.491, 7.145, 8.207], [8.91, 4.6, 10.393], [7.805, 1.767, 10.156], [2.058, 3.404, 5.664], [9.74, 7.282, 9.254], [9.674, 6.035, 10.381], [7.014, 8.893, 10.187], [4.563, 2.6, 8.552], [3.871, 1.162, 14.027], [4.25, 6.029, 13.472], [7.429, 4.498, 11.058], [5.439, 8.671, 8.047], [9.648, 9.328, 11.758], [3.94, 5.146, 5.525], [1.858, 6.798, 5.934], [5.375, 5.606, 9.711], [4.308, 0.776, 6.224], [6.134, 5.485, 11.137], [0.132, 8.87, 12.906], [6.03, 9.64, 9.197], [7.02, 7.79, 6.141], [5.382, 8.854, 12.288], [4.892, 10.459, 10.093], [7.302, 1.797, 8.61], [9.808, 8.609, 10.259], [4.41, 7.724, 5.779], [0.564, 7.515, 6.611], [6.812, 8.396, 11.705], [9.622, 7.086, 5.983], [4.414, 2.258, 5.475], [3.602, 0.728, 10.881], [9.585, 0.512, 11.682], [1.221, 1.483, 9.096], [6.127, 2.892, 8.65], [3.434, 6.524, 6.261], [5.278, 6.675, 14.476], [3.928, 3.719, 7.598], [5.436, 10.142, 5.866], [4.317, 1.161, 7.815], [8.194, 6.815, 6.735], [3.628, 3.622, 6.009], [8.135, 2.38, 7.326], [3.865, 10.162, 14.568], [0.884, 2.815, 6.593], [3.536, 6.479, 7.871], [10.138, 1.466, 9.303], [1.424, 10.497, 6.672], [8.848, 4.271, 8.839], [2.868, 0.084, 5.936], [5.616, 8.594, 6.43], [9.661, 3.28, 11.152], [0.703, 9.109, 6.354], [6.859, 6.804, 11.698], [3.774, 1.469, 12.402], [3.999, 7.704, 10.233], [10.112, 3.799, 6.505], [4.053, 2.366, 10.082], [3.856, 6.266, 9.45], [1.507, 2.741, 8.109], [2.76, 5.338, 10.152], [8.159, 8.912, 12.447], [3.875, 8.417, 11.694], [3.192, 4.904, 13.969], [7.675, 7.897, 15.749], [3.618, 8.189, 19.836], [10.21, 0.63, 22.996], [8.462, 10.014, 22.709], [4.563, 5.647, 18.572], [6.71, 9.692, 24.52], [8.461, 7.29, 22.517], [8.458, 2.041, 22.509], [8.342, 6.429, 20.024], [9.691, 9.657, 17.378], [10.201, 0.946, 20.887], [4.959, 8.544, 24.098], [1.192, 8.999, 19.855], [10.326, 6.18, 20.74], [1.459, 8.546, 24.101], [1.459, 4.768, 22.711], [3.151, 5.949, 20.899], [4.959, 10.015, 22.706], [8.459, 3.292, 24.095], [3.21, 3.11, 19.821], [8.46, 4.765, 22.709], [0.089, 3.31, 19.864], [10.033, 10.07, 19.295], [3.211, 1.999, 24.465], [3.214, 7.25, 24.474], [8.302, 4.312, 19.646], [6.71, 5.879, 23.0], [5.582, 2.757, 18.744], [3.036, 9.924, 19.19], [8.868, 8.576, 19.725], [4.957, 4.767, 22.71], [6.706, 7.251, 24.468], [6.709, 2.0, 24.463], [3.118, 9.743, 17.239], [2.23, 3.777, 17.213], [4.956, 7.292, 22.514], [8.98, 6.441, 18.06], [4.957, 2.041, 22.509], [10.206, 1.998, 24.468], [1.459, 10.016, 22.708], [3.209, 0.63, 22.994], [1.456, 7.294, 22.519], [3.113, 0.742, 20.903], [8.648, 2.542, 20.418], [8.461, 8.544, 24.1], [1.823, 3.812, 15.136], [3.208, 9.692, 24.521], [1.456, 2.043, 22.511], [4.958, 3.292, 24.095], [10.211, 9.69, 24.524], [10.207, 7.248, 24.477], [1.603, 7.067, 20.302], [10.209, 5.882, 23.003], [1.494, 2.085, 20.35], [1.458, 3.294, 24.097], [6.711, 0.628, 22.993], [3.208, 5.882, 23.002], [8.082, 8.281, 17.624], [8.596, 1.288, 18.814], [9.197, 5.498, 13.6], [6.797, 1.431, 20.696], [4.028, 3.918, 18.024], [4.812, 1.928, 20.435], [6.651, 0.945, 18.282], [6.709, 4.44, 24.523], [6.625, 5.854, 20.973], [1.436, 6.618, 18.175], [6.679, 7.411, 19.004], [1.011, 3.543, 13.316], [10.209, 4.439, 24.525], [5.041, 6.767, 20.078], [3.207, 4.44, 24.525], [4.883, 0.333, 19.206], [1.016, 8.173, 16.103], [9.522, 7.419, 14.42], [10.287, 4.491, 17.83], [3.218, 6.961, 16.39], [4.989, 5.098, 12.246], [3.389, 7.244, 12.725], [1.381, 0.818, 18.723], [4.887, 3.58, 16.194], [1.435, 0.01, 16.156], [9.198, 3.424, 13.815], [6.5, 1.65, 16.42], [5.043, 8.475, 15.789], [2.656, 3.774, 11.709], [6.583, 9.663, 17.498], [2.665, 1.909, 14.859], [1.739, 6.918, 16.645], [7.098, 3.57, 14.952], [5.28, 1.994, 14.308], [10.471, 3.226, 15.819], [5.965, 2.755, 15.492], [1.001, 5.767, 15.867]]}, "structure_after_r2SCAN": {"cell_angstrom": [10.5, 10.5, 30.0], "elements": "O Si O O O O Si O O O Si O O Si O O Si Si Si O O Si O O O Si Si O Si O O O Si O O Si Si O O Si O Si O Si O O O O Si Si O O Si O O Si O O Si O O O O O O O Si O O O Si O O O Hf O O O O O Hf O O Hf O O Hf O O O Hf O O O Hf O O O Hf O Hf O O O O O O O O O O O Hf O O Hf Hf Hf O O Hf O O Hf Hf Hf Hf Hf Hf Hf O O O Hf Hf Hf O O O O O O Hf O O O Pr Pr O O O O O Pr Pr O Pr Pr O O P O O O P O", "tags": "0100100010110011011101001011001101001001100010000001001000010111011011111122122211121122122121122121112221121222221121222221212221111111211112121111111111111111111111", "positions_angstrom": [[7.891, 5.193, 6.614], [9.312, 1.72, 10.653], [6.822, 0.282, 8.343], [1.609, 0.13, 8.294], [2.012, 1.347, 10.509], [0.536, 1.276, 6.172], [8.693, 3.921, 7.278], [8.406, 7.182, 8.315], [3.042, 9.746, 11.518], [0.491, 7.145, 8.207], [8.919, 4.608, 10.393], [7.807, 1.764, 10.15], [2.058, 3.404, 5.664], [9.74, 7.282, 9.254], [9.682, 6.043, 10.371], [7.038, 8.936, 10.189], [4.563, 2.6, 8.552], [3.955, 0.985, 13.942], [4.363, 5.988, 13.404], [7.422, 4.483, 10.984], [5.439, 8.671, 8.047], [9.668, 9.333, 11.72], [3.94, 5.146, 5.525], [1.858, 6.798, 5.934], [5.374, 5.585, 9.617], [4.308, 0.776, 6.224], [6.148, 5.471, 11.034], [0.229, 8.87, 12.795], [6.03, 9.64, 9.197], [7.02, 7.79, 6.141], [5.448, 8.865, 12.326], [4.897, 10.451, 10.079], [7.302, 1.797, 8.61], [9.807, 8.633, 10.214], [4.41, 7.724, 5.779], [0.564, 7.515, 6.611], [6.86, 8.382, 11.686], [9.622, 7.086, 5.983], [4.414, 2.258, 5.475], [3.624, 0.704, 10.86], [9.572, 0.515, 11.691], [1.221, 1.483, 9.096], [6.127, 2.892, 8.65], [3.434, 6.524, 6.261], [5.497, 6.561, 14.328], [3.928, 3.719, 7.598], [5.436, 10.142, 5.866], [4.317, 1.161, 7.815], [8.194, 6.815, 6.735], [3.628, 3.622, 6.009], [8.135, 2.38, 7.326], [3.709, 9.96, 14.327], [0.884, 2.815, 6.593], [3.536, 6.479, 7.871], [10.145, 1.473, 9.321], [1.424, 10.497, 6.672], [8.848, 4.271, 8.839], [2.868, 0.084, 5.936], [5.616, 8.594, 6.43], [9.653, 3.281, 11.162], [0.703, 9.109, 6.354], [6.85, 6.8, 11.583], [3.917, 1.452, 12.367], [4.074, 7.691, 10.263], [10.112, 3.799, 6.505], [4.068, 2.359, 10.076], [3.86, 6.272, 9.444], [1.507, 2.741, 8.109], [2.738, 5.383, 10.141], [8.216, 8.866, 12.43], [3.928, 8.414, 11.718], [3.294, 4.85, 13.869], [7.975, 7.882, 15.506], [4.06, 8.25, 19.615], [10.702, 0.697, 22.66], [8.955, 10.08, 22.373], [5.04, 5.69, 18.24], [7.203, 9.758, 24.184], [8.953, 7.357, 22.181], [8.95, 2.107, 22.173], [8.808, 6.601, 19.729], [10.069, 9.728, 17.067], [10.696, 0.992, 20.559], [5.451, 8.611, 23.762], [1.643, 9.051, 19.491], [10.785, 6.269, 20.41], [1.951, 8.613, 23.765], [1.951, 4.834, 22.375], [3.621, 5.985, 20.572], [5.451, 10.082, 22.37], [8.951, 3.358, 23.759], [3.696, 3.175, 19.488], [8.952, 4.832, 22.373], [0.577, 3.376, 19.628], [10.471, 10.133, 18.984], [3.703, 2.066, 24.129], [3.706, 7.317, 24.138], [8.787, 4.387, 19.326], [7.202, 5.946, 22.664], [6.018, 2.827, 18.357], [3.539, 9.97, 18.882], [9.272, 8.696, 19.463], [5.449, 4.833, 22.374], [7.198, 7.318, 24.132], [7.201, 2.066, 24.127], [3.626, 9.63, 16.983], [2.578, 3.809, 17.009], [5.448, 7.358, 22.178], [9.363, 6.595, 17.772], [5.449, 2.107, 22.173], [10.698, 2.065, 24.132], [1.951, 10.082, 22.372], [3.701, 0.697, 22.658], [1.948, 7.36, 22.183], [3.608, 0.813, 20.576], [9.135, 2.622, 20.103], [8.953, 8.61, 23.764], [1.974, 3.739, 15.004], [3.7, 9.759, 24.185], [1.948, 2.11, 22.175], [5.45, 3.358, 23.759], [10.703, 9.757, 24.188], [10.699, 7.315, 24.141], [2.087, 7.149, 19.995], [10.701, 5.948, 22.667], [1.992, 2.131, 19.997], [1.95, 3.36, 23.761], [7.203, 0.695, 22.657], [3.7, 5.948, 22.666], [8.398, 8.418, 17.312], [9.072, 1.362, 18.496], [9.435, 5.454, 13.384], [7.284, 1.54, 20.354], [4.442, 3.978, 17.669], [5.303, 1.99, 20.078], [7.146, 1.114, 17.875], [7.201, 4.506, 24.187], [7.107, 5.947, 20.632], [1.829, 6.614, 17.924], [7.05, 7.607, 18.712], [1.178, 3.291, 13.214], [10.701, 4.505, 24.189], [5.49, 6.818, 19.76], [3.699, 4.506, 24.189], [5.378, 0.415, 18.844], [1.335, 8.141, 15.874], [9.891, 7.337, 14.318], [10.667, 4.635, 17.69], [3.54, 6.929, 16.094], [4.99, 5.073, 12.121], [3.471, 7.243, 12.763], [1.873, 0.852, 18.374], [5.207, 3.463, 15.819], [1.779, -0.062, 15.975], [9.359, 3.382, 13.748], [7.272, 2.027, 16.063], [5.308, 8.506, 15.472], [2.815, 3.75, 11.648], [6.981, 9.871, 17.024], [2.865, 1.828, 14.829], [2.076, 6.897, 16.386], [6.946, 3.307, 13.946], [5.475, 1.341, 14.5], [10.614, 3.341, 15.735], [6.236, 2.612, 15.075], [1.273, 5.766, 15.65]]}, "notes_on_the_results": {"known_limit": "Where our DFT code holds a lanthanide's 4f shell in the core, it uses pslibrary's PAW files with an added f projector. That projector was set by agreement with VASP, so a repeat in VASP isn't wholly independent. "}, "run_times": ["melt and quench of 2 cells with the learned potential PET-MAD, 64 runs (166 atoms): 2,110 to 5,185 s each on 4 vCPUs (AMD EPYC, Intel Xeon).", "r²SCAN relaxation in our DFT code, 127 runs (166 atoms): 153 to 1,042 s each on 16 vCPUs (AMD EPYC, Intel Xeon).", "HSE06 single point in our DFT code, 4 runs (166 atoms): 473 to 722 s each on 16 vCPUs (AMD EPYC)."]}